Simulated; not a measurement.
{"formula": "VMn3Rh4", "space_group": "Pmmm", "property": "optical response and colour of a metal", "method": {"name": "r²SCAN", "program": "dft", "known_error": "In our tests on 21 metals, its reflectance near 633 nm missed the measured one by 4 percentage points in the median, but by 19 to 28 in copper, TiN and AuAl₂, and in an earlier test by 38 in VN."}, "notes": ["The spectrum is that of independent particles, without local fields or spin–orbit coupling. The free electrons' damping isn't calculated, but taken as 0.1 eV. The transitions between bands are smeared by 0.1 eV, and their lifetimes, which would smooth peaks and dips, are left out.", "A reflectance is a flat surface's at normal incidence, and the colour is that of its mirror reflection in daylight. They and ε are means over polarisations. The film is free-standing and has that mean ε, and the sunlight is AM1.5G. The sphere is far smaller than the wavelength, and a value for a range is a mean over photon energy.", "These are the figures of the magnetic order that is given, and can change much with that order. The plasma energy and colour can be far off if the moments are false.", "The lowest plasmon is taken as the first energy at which ε₁ rises through zero with an ε₂ under 2, or under 5 if that zero is sharp. The strongest peak of energy loss can lie far higher. Over 8 eV ε₁ often grazes zero, so the plasmon can be many eV wide, and another zero could have counted. Its energy hasn't been tested against measurement.", "The remaining notes are on the crystal's structure and ground state.", "r²SCAN can give a metal moments that are too large, or that the real one lacks, and can choose the wrong order.", "r²SCAN's large moments on Mn made several metals' volumes over 5% too large in our tests."], "structure": {"cell": {"a": 3.056, "b": 4.29, "c": 8.516}, "sites": [["V", "1a", 0, 0, 0], ["Mn", "1c", 0, 0, 0.5], ["Mn", "2r", 0, 0.5, 0.2531], ["Rh", "1f", 0.5, 0.5, 0], ["Rh", "1h", 0.5, 0.5, 0.5], ["Rh", "2s", 0.5, 0, 0.2366]], "relaxed_in": "r²SCAN", "starting_structure": "a calculated one from the Alexandria database"}, "values": {"unscreened_plasma_energy_of_free_electrons_eV": 3.62, "least_unscreened_plasma_energy_over_polarisations_eV": 2.77, "polarisation_of_plasmon_and_onset": "along b", "lowest_plasmon_eV": 9.2, "interband_onset_eV": null, "reflectance_percent": {"450 nm": 56, "550 nm": 60, "633 nm": 61, "650 nm": 62}, "permittivity_at_633_nm": {"ε1": -3.2, "ε2": 29}, "interband_ε2": {"0.5 eV": 58, "0.75 eV": 44, "1 eV": 40, "1.25 eV": 45, "1.5 eV": 44, "2 eV": 28, "3 eV": 16, "5 eV": 9.5}, "plasmonic_quality_−ε1/ε2_at_633_nm": 0.11, "colour_CIELAB": {"L*": 82, "a*": 0, "b*": 4, "C*": 4}, "sunlight_absorbed_by_an_opaque_piece_percent": 38, "daylight_through_a_10_nm_film_percent": 17, "width_of_hyperbolic_range_eV": 0.0, "absorption_of_a_small_sphere_in_water_um2_per_um3": {"400 to 700 nm": 13, "700 to 1350 nm": 3.3}, "mean_interband_ε2_from_800_to_2500_nm": 45}, "ground_state": {"method": "r²SCAN", "program": "dft", "energy_above_hull_meV_per_atom": 18, "magnetic_order": "ferromagnetic"}, "notes_on_the_results": {"notes": ["The free electrons' plasma energy is 3.62 eV (3.9 along a, 4.1 along b and 2.8 along c). The plasmon is given for light polarised along b, where the crystal conducts best. That polarisation's ε₁ first rises through zero at 0.72 eV, but with an ε₂ of 52 that is too damped to count as a plasmon. The lowest zero that is sharp, or has little loss, is the plasmon at 9.20 eV.", "For light polarised along b, the ε₂ of the transitions between bands is already over 1 at 0.3 eV, the lowest energy that is looked at, so no onset is given. A clear window, in which it stays under 1 just above the plasmon, is looked for only where the plasmon lies under 5 eV.", "At 633 nm, depending on the polarisation, it reflects 60% along a, 61% along b and 63% along c, a contrast of 3 points.", "The absorption of a small sphere of it in water has no strong, clear peak between 0.5 and 5 eV, but rises to 54 μm² per μm³ by 5 eV. The sphere's plasmon needs ε₁ near −3.5 and a small ε₂.", "From 0.31 eV to 0.74 eV, ε₁ is negative for one polarisation and positive for another, and that is the widest of several such stretches. But to count as hyperbolic it has to be larger in size than ε₂ in both, and no such range is 0.05 eV wide. Within that stretch it comes nearest at 0.46 eV, where ε is −28 + 73i along a, −47 + 70i along b and 13 + 79i along c.", "The remaining notes are on the crystal's structure and ground state.", "The crystal lies 18 meV per atom above another structure of this formula, one from our own calculations in space group Cmcm."]}, "run_times": {"this_property": ["r²SCAN single point with independent-particle optics (8 atoms, 800 k-points, 400-point k-mesh for the optics, 148 bands, k·p interpolation between the k-points, spin-polarised): 80 s on 16 vCPUs (AMD EPYC)."]}}